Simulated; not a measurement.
{"formula": "FeTa2O6", "space_group": "P4_2/mnm", "property": "relaxed structure and formation energy", "method": {"name": "r²SCAN+U (U = 2.5 eV on Fe)", "program": "dft", "known_error": "On oxides and halides with a U in our tests, it missed measured formation enthalpies by 0.03 eV per atom and volumes by 1% on average. Its competing phases and elements may have used any of our builds. Put on one zero, their energies agreed within 0.13 meV per atom in nine of ten, but about one magnetic run in fifty ended in another state."}, "notes": ["A learned potential took the relaxation's first steps, and DFT finished it. No distortion of lower symmetry was looked for, except any that an order of spins or orbitals brings, so the crystal may be unstable against one.", "The values with spin–orbit coupling rest on a further run, with no atom moved and the spins started along c. All the others leave it out.", "The hull is built from a list of measured and predicted phases of these elements, in the same method. Most of those were relaxed by a learned potential and then loosely by DFT, which in a few left the potential's cell as it was.", "The energies of the metals with a U, and of O₂, F₂ and Cl₂, each have a shift that is fitted to measured formation enthalpies.", "A label such as O1 counts that element's sites, in the structure's order.", "The formation energy is relative to Fe's fitted energy, bcc Ta and O₂'s fitted energy.", "Its gap is called direct or indirect in the zone of the magnetic cell, which is twice as large as the crystal's primitive cell and folds its bands.", "In our tests on oxides, the gap in r²SCAN with a U missed measured ones by 0.5 eV on average, and was about as often too wide as too narrow.", "r²SCAN+U can choose the wrong magnetic order, or give one to a crystal that really has none."], "caution": "Some of these results are doubtful; see the notes after them.", "structure": {"cell": {"a": 4.77, "c": 9.204}, "sites": [["Fe", "2a", 0, 0, 0], ["Ta", "4e", 0, 0, 0.3307], ["O", "4f", 0.3116, 0.3116, 0], ["O", "8j", 0.2932, 0.2932, 0.32]], "relaxed_in": "r²SCAN+U (U = 2.5 eV on Fe)", "before_relaxation": {"source": "a measured one from the Crystallography Open Database", "space_group": "P4_2/mnm", "cell": {"a": 4.749, "c": 9.192}, "sites": [["Fe", "2a", 0, 0, 0], ["Ta", "4e", 0, 0, 0.333], ["O", "4f", 0.307, 0.307, 0], ["O", "8j", 0.297, 0.297, 0.322]]}}, "values": {"formation_energy_eV_per_atom": -2.868, "energy_above_hull_meV_per_atom": 0, "band_gap_eV": 2.09, "gap_is_direct": false, "least_direct_gap_eV": 2.13, "density_g_per_cm3": 8.15, "volume_Å3_per_atom": 11.63, "magnetic_order": "antiferromagnetic", "kind_of_order_is_decided_in_this_method": true, "net_moment_μB_per_formula_unit": 0.0, "formation_energy_with_spin_orbit_eV_per_atom": -2.864, "band_gap_with_spin_orbit_eV": 2.07, "dimensions_of_bonding": 3, "is_polar": false, "nearest_neighbours_Å": {"Ta–O": 1.97, "Fe–O": 2.1}, "neighbours": {"Fe": "6 O (2 at 2.10 and 4 at 2.17 Å) [FeO₆ octahedron, angles 80 to 100°]", "Ta": "6 O (2 at 1.97, 2 at 1.98 and 2 at 2.01 Å) [TaO₆ octahedron, angles 78 to 96°]", "O1": "2 Ta at 2.01 Å and 1 Fe at 2.10 Å", "O2": "2 Ta at 1.97 and 1.98 Å and 1 Fe at 2.17 Å"}, "shortest_distances_of_other_pairs_Å": {"Fe–Ta": 3.04, "Ta–Ta": 3.12}, "lowest_mixture_of_other_formulas": [{"formula": "Ta2O5", "space_group": "C2/c", "share_of_atoms": 0.583, "formation_energy_eV_per_atom": -3.196, "structure_is_by_analogy": true}, {"formula": "Fe4Ta2O9", "space_group": "C2", "share_of_atoms": 0.417, "formation_energy_eV_per_atom": -2.294, "structure_is_from": "the Materials Project"}], "energy_above_that_mixture_meV_per_atom": -47}, "measured": ["Measured at an unlisted temperature: a = 4.749 Å and c = 9.192 Å (Eicher et al., Journal of Solid State Chemistry, 1986; COD 9012189). The relaxed volume is 1.0% larger. In the measured cell, the relaxed fractional coordinates put every atom within 0.04 Å of its measured place.", "The measured magnetic order is antiferromagnetic, at 2 K, by neutron Laue diffraction, on a single crystal (Chung et al., Journal of Physics: Condensed Matter, 2004).", "The measured Néel temperature is 7.95 K, from heat capacity and magnetisation, on a single crystal (Chung et al., Journal of Physics: Condensed Matter, 2004).", "The measured direction of the moments is along ⟨110⟩ in the basal plane, with two perpendicular sets of spins, at 1.6 K, by magnetisation, on a single crystal (Chung et al., Journal of Physics: Condensed Matter, 2004).", "The measured Weiss temperature is about −8.3 K, from the magnetic susceptibility, on a single crystal (Chung et al., Journal of Physics: Condensed Matter, 2004).", "The measured Weiss temperature is −8.1 ± 1 K, along c, from the magnetic susceptibility, on a single crystal (Chung et al., Journal of Physics: Condensed Matter, 2004).", "The measured Weiss temperature is −9.3 ± 1 K, in the basal plane, with the field along [110], from the magnetic susceptibility, on a single crystal (Chung et al., Journal of Physics: Condensed Matter, 2004).", "A real order can be non-collinear, or repeat over a longer distance than any of the few arrangements that are calculated.", "Measured: density 7.9 g/cm³ (tapiolite).", "Measured: density 7.9 g/cm³ (tapiolite, 298 K).", "Measured: volume 11.58 Å³/atom (diffraction)."], "notes_on_the_results": {"notes": ["Through its 6 O, Fe shares edges with 2 Ta, and corners with 8 Ta. Through its 6 O, Ta shares edges with 1 Fe and 1 Ta, and corners with 4 Fe and 4 Ta (Ta–O–Ta 138°).", "Another structure of this formula, one from the Materials Project in space group P2, lies 7 meV per atom above the crystal.", "Occupations of the d shells' natural orbitals, out of 1 for each spin, with U = 2.5 eV on Fe: Fe, majority 1.00 × 2, 0.99 × 3 and minority 0.96, 0.12, 0.08, 0.03 × 2.", "The electrons with a U may settle in several states, and this is the lowest that a search found in this cell."]}, "run_times": {"relaxation_and_ground_state": ["r²SCAN+U single point, 11 runs: from 7 s (18 atoms, 75 k-points, light settings) to 33 s (36 atoms, 32 k-points, spin-polarised, light settings) on 4 vCPUs (AMD EPYC), summing to 3.1 min.", "r²SCAN+U single point, 4 runs (36 atoms, spin-polarised): from 15 s (32 k-points, light settings) to 57 s (96 k-points) on 16 vCPUs (AMD EPYC), summing to 1.9 min.", "r²SCAN+U search for the lowest filling of the orbitals, 2 runs (spin-polarised, light settings): 24 s (36 atoms, 12 k-points) and 31 s (18 atoms, 18 k-points) on 4 vCPUs (AMD EPYC).", "r²SCAN+U relaxation (18 atoms, 75 k-points, spin-polarised, 6 steps): 12 s on 16 vCPUs (Intel Xeon).", "r²SCAN+U single point with band energies, 3 runs (36 atoms, spin-polarised): from 26 s (16 k-points, bands at 14 k-points) to 91 s (96 k-points, bands at 55 k-points) on 16 vCPUs, summing to 2.9 min.", "r²SCAN+U+SOC single point with band energies (36 atoms, 16 k-points, bands at 14 k-points): 5.4 min on 16 vCPUs (AMD EPYC).", "Together these used 3.0 vCPU-hours."]}}